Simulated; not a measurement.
{"formula": "TaO2", "space_group": "I4_1/a", "property": "large polarons", "method": {"name": "r²SCAN, by Fröhlich's model and Feynman's solution of it, from the band masses, the Born charges and the vibrations at Γ", "program": "dft", "known_error": "In our tests on six simple semiconductors and halides, the electrons' coupling lay within 20% of the value that follows from measurements in five (listed by Devreese, arXiv:cond-mat/0004497) and was half of it in CuCl (whose measured phonon we took from memory), and holes, edges of d or f bands and compounds of Pb, Bi or Po weren't tested."}, "notes": ["Spin–orbit coupling is left out. Where an edge is made of the levels of Ta, other than s levels, it can change that carrier's mass severalfold, and the other values change with the mass.", "Masses are in electron masses, at the polar phonons' energy from each band edge, and α is the Fröhlich coupling. The model leaves out short-range forces, which can trap a carrier whatever its α.", "Here k is in the reciprocal vectors of the cell that is given."], "caution": "Some of these results are doubtful; see the notes after them.", "values": {"electron_frohlich_coupling": null, "electron_polaron_binding_meV": null, "electron_polaron_mass_m_e": null, "hole_frohlich_coupling": 2.69, "hole_polaron_binding_meV": 148, "hole_polaron_mass_m_e": 10, "mean_longitudinal_polar_phonon_meV": 53}, "structure": {"origin_choice": 2, "cell": {"a": 13.748, "c": 5.946}, "sites": [["Ta", "16f", 0.1152, 0.1244, 0.4745], ["Ta", "16f", 0.1252, 0.3834, 0.2236], ["O", "16f", 0.0121, 0.3742, 0.9901], ["O", "16f", 0.0263, 0.3756, 0.503], ["O", "16f", 0.1249, 0.0246, 0.7488], ["O", "16f", 0.125, 0.012, 0.2574]], "relaxed_in": "r²SCAN", "starting_structure": "a calculated one from the Open Quantum Materials Database"}, "ground_state": {"method": "r²SCAN", "program": "dft", "energy_above_hull_meV_per_atom": 44, "magnetic_order": "none"}, "notes_on_the_results": {"notes": ["ε∞ is 9.11 and ε₀ is 30.2, and 1/ε∞ − 1/ε₀, as a mean over directions, is 0.0758. The longitudinal polar modes that screen most lie between 28 and 93 meV. One mean stands for them only roughly.", "Electrons, at a point near k = (0.58, 0.08, 0): the conductivity mass is 2.2, and α uses ⟨√m⟩² = 2.5. Summed over the polar modes, α is 2.00, and with a mean phonon of 53 meV the length √(ħ/2mω) is 5.3 Å. The polaron is bound by 109 meV, and its mass is 3.7. With the band's anisotropy, the coupling adds to the polaron's mass, to first order, as α = 2.66 would in a round band. By direction and band, the masses run from about 0.89 to 13 or more, so one mass stands for them only roughly. So heavy a carrier, with so short a length, may really be a small polaron, which this model doesn't describe. The band is no ellipsoid, and by a rough estimate its warping could change the polaron's mass by over a fifth. None of these numbers for the electrons counts as a value, since in some directions their band turns back short of the energy at which its mass is fitted, so that the fitted masses jump from one direction to the next.", "Holes, at a point near k = (0, 0, 0.56): the conductivity mass is 5.0, and α uses ⟨√m⟩² = 4.4. Summed over the polar modes, α is 2.69, and with a mean phonon of 53 meV the length √(ħ/2mω) is 4.0 Å. The polaron is bound by 148 meV, and its mass is 10. With the band's anisotropy, the coupling adds to the polaron's mass, to first order, as α = 3.50 would in a round band. By direction and band, the masses run from about 1.5 to 14 or more, so one mass stands for them only roughly. So heavy a carrier, with so short a length, may really be a small polaron, which this model doesn't describe. The band is no ellipsoid, and by a rough estimate its warping could change the polaron's mass by a tenth to a fifth.", "Each band within 0.12 eV of an edge is calculated out to 0.4 Å⁻¹ from it, and interpolated smoothly between the calculated directions. The conductivity mass is from the carriers' mean squared speed in those bands, by Boltzmann's weights. Their kT is set to two fifths of the phonons' energy, so that a parabolic band's current would be carried at that energy.", "For the coupling and the range of masses, a band is taken as a parabola in each direction, which understates α and the polaron's mass where it flattens further out. Where it doesn't reach the phonons' energy, the parabola is fitted where it comes nearest to that, and is rough. In the coupling, a split-off band counts by its Boltzmann factor at 300 K, or is left out if it's over 0.04 eV away and flat in some direction. A polaron's mass is the conductivity mass times the factor that Feynman's whole solution gives for the ellipsoid that best fits its band.", "With so narrow a calculated gap, ε∞ and a light band's mass can be far off, and the polarons' values with them.", "The remaining notes are on the crystal's structure and ground state.", "At its size, the gap in r²SCAN is typically 20 to 40% too narrow, by our tests, and can be under half the real one."]}, "run_times": {"this_property": ["r²SCAN DFPT Γ-point phonons, permittivity and Born charges with their ground state (48 atoms, 48 k-points, further k-points of its own for the field's response): 6.9 min on 16 vCPUs (Intel Xeon).", "r²SCAN single point with band energies, 4 runs (48 atoms, 48 k-points): from 7 s (bands at 1 k-point) to 1.8 min (bands at 197 k-points) on 16 vCPUs, summing to 2.6 min.", "Together these used 2.5 vCPU-hours."]}}